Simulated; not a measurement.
{"formula": "Hf6FeGe2", "space_group": "P-62m", "property": "Bader charges", "method": {"name": "r²SCAN, with Bader's analysis of the density", "program": "our DFT code", "known_error": "In our tests on over 100 crystals, our DFT code's and VASP's mean charges of an element differed by 0.01 e in the median, and by about 0.3 e at most, in perchlorates, where our DFT code's match a calculation with all the electrons."}, "notes": ["Sites are numbered by element in the order of the structure's list, and are given only where an element's atoms differ by 0.05 e or more.", "A Bader charge is not an oxidation state: in a salt it's usually smaller, and in an alloy it also counts how the atoms share the space.", "Our own script averages the atoms' charges, and gives any maximum of the density on a bond between two like atoms of a non-metal or metalloid to those atoms.", "Electrons between the atoms, as in an electride, count as an atom's unless the density has a maximum there.", "The values leave out spin–orbit coupling.", "The remaining notes are on the crystal's structure and ground state.", "r²SCAN puts the magnetic metals Cr, Fe and Co too low in energy beside many of their compounds, so one that has been made can seem unstable, most of all where that element is among its competing phases.", "r²SCAN can give a metal moments that are too large, or that the real one lacks, and can choose the wrong order."], "structure": {"cell": {"a": 7.398, "c": 3.627}, "sites": [["Hf", "3f", 0.4061, 0, 0], ["Hf", "3g", 0.7519, 0, 0.5], ["Fe", "1a", 0, 0, 0], ["Ge", "2d", "1/3", "2/3", 0.5]], "relaxed_in": "r²SCAN", "starting_structure": "a calculated one from the Alexandria database"}, "values": {"mean_charges_e": {"Hf": 1.01, "Fe": -2.17, "Ge": -1.94}, "charges_of_unlike_sites_e": {"Hf1": 1.09, "Hf2": 0.92}, "mean_basin_volumes_Å3": {"Hf": 16.9, "Fe": 21.0, "Ge": 24.6}}, "ground_state": {"method": "r²SCAN", "program": "our DFT code", "energy_above_hull_meV_per_atom": 66, "magnetic_order": "ferromagnetic"}, "run_times": {"this_property": ["Our DFT code, r²SCAN single point with Bader charges (9 atoms, 672 k-points, spin-polarised): 4.2 min on 4 vCPUs (AMD EPYC)."]}}